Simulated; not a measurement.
{"material": "amorphous SiO₂/largely crystalline HfO₂ with an oxide layer of In", "family": "dipole layers between amorphous silica and largely crystalline hafnia", "design": {"dopant": "In", "codopant": null, "share": 50}, "added_cations_1e14_per_cm2": {"In": 7.26}, "method": "Learned potentials made this structure. NEP89 quenched the two films, and PET-MAD relaxed them, and then, with every mass set to 25 u, melted the middle of the stack at 5000 K, held it at 3200 K for 4.5 ps, cooled it to 1400 K in 9 ps and then to 100 K, and relaxed it. r²SCAN at 500 eV (PAW, Γ point, dipole correction) then relaxed it for up to 12 steps, towards 0.12 eV/Å. Atoms tagged 0 stayed where the potentials put them, and those tagged 2 moved as one body. The undoped stacks' and crystalline oxides' values were calculated beforehand in the DFT code, with the same PAW files. A threshold shift is the vacuum step of a blank, which is the same stack with a layer of HfO₂, less this stack's.", "check_against_measurements": "This method missed its check: for six elements, differences between mean shifts were 0.32 V off, where 0.25 was allowed and predicting no change gives 0.44. That supports a large change's direction, and not its size. The other quantities are unchecked. No measured shift was compared for In.", "limits": "There is no silicon channel, gate metal or fixed charge, and the layer was put at the interface by hand. The potentials have no explicit long-range electrostatics. PET-MAD's energies favour large dipoles more than r²SCAN's do, so it probably exaggerates differences between layers. The slab's free faces can set its gap. The melt's height is fixed by an assumed volume for each oxide, which the added thickness mostly repeats.", "note": "This is one small glass. Its step scatters from glass to glass by 0.6 to 1.2 V, depending on the layer, so only the mean of many is a prediction. A state's shares are as the DFT code divides it among the atoms, and another division would give other shares.", "zero_of_the_shifts": "The blank only adds HfO₂ to HfO₂, which should shift nothing, yet its vacuum step lies 0.26 ± 0.05 V from that of the stack with no layer, for an unknown cause. So the zero of these shifts is unsure by about that much, and those from the blank were mostly more negative than the measured ones. This layer's mean shift is negative from the blank and positive from the stack with no layer, so the calculation doesn't show which way it moves a threshold.", "threshold_shift_of_all_cells_V": {"mean": -0.026, "standard_error": 0.066, "cells": 124, "mean_from_the_stack_with_no_layer": 0.25}, "r2SCAN": {"vacuum_step_hafnia_less_silica_eV": -1.58, "slab_gap_eV": 2.778, "highest_filled_state_shares": {"Si": 0.0, "O": 0.96, "Hf": 0.03, "In": 0.01}, "lowest_empty_state_shares": {"Si": 0.03, "O": 0.53, "Hf": 0.08, "In": 0.36}, "threshold_shift_V": 0.052, "largest_force_left_eV_per_angstrom": 0.106, "dopants": {"In": {"effective_coordination_number": 4.53, "oxygen_bond_angstrom": 2.12, "share_of_its_oxygens_on_Si": 0.48, "share_of_its_oxygens_on_Hf": 0.68}}, "Si_O_Si_bridges": 38, "oxygens_on_one_Si": 20, "O_O_bonds": 0}, "structure_from_the_learned_potentials": {"cell_angstrom": [10.5, 10.5, 29.0], "elements": "Si O O O O O O O O O Si O Si O O Si Si Si O O O O Si O O O O O Si O O Si O O O Si Si O O O O O O O O Si O Si O O Si Si Si O Si Si Si Si O O Si O O Si O O O Si O O Si O O O Hf Hf Hf O O Hf Hf O O O O Hf O O O Hf O O Hf O O O Hf O O Hf Hf Hf O Hf O O O O Hf O Hf O O O Hf Hf O O O O Hf O Hf O Hf O O O O Hf O O O O O O O Hf O O O O Hf Hf In In O O In In O O O O O In O In In O O In O O", "tags": "10111111100010110000100100100100111111000100100010111111100011001100011121121111111122221112121212122121122122222111212221212212122211211121122211111111111111111111", "positions_angstrom": [[9.849, 6.957, 10.515], [1.604, 3.578, 8.601], [9.006, 1.681, 9.531], [9.35, 0.533, 11.898], [6.643, 2.767, 17.659], [8.258, 9.7, 9.834], [5.934, 4.267, 13.315], [5.769, 5.088, 10.688], [5.848, 9.99, 13.019], [5.848, 6.997, 8.964], [1.526, 3.075, 7.068], [8.261, 9.441, 5.337], [9.56, 1.945, 11.023], [1.726, 1.472, 7.003], [9.466, 8.208, 11.609], [9.433, 9.717, 10.964], [8.939, 3.014, 5.983], [4.393, 4.19, 7.01], [9.164, 0.213, 7.46], [5.529, 4.785, 5.952], [4.675, 0.109, 10.841], [5.599, 0.946, 6.165], [9.341, 0.075, 5.842], [8.225, 9.268, 14.195], [7.541, 5.536, 7.521], [2.897, 3.779, 6.404], [7.73, 5.902, 12.602], [0.413, 10.182, 5.58], [8.28, 0.438, 8.78], [0.622, 2.364, 10.852], [4.138, 5.215, 8.243], [7.196, 8.347, 5.969], [2.84, 1.409, 9.558], [3.672, 6.612, 10.569], [0.318, 9.979, 10.163], [9.667, 10.425, 18.4], [1.28, 8.975, 9.349], [5.203, 6.72, 12.674], [1.435, 9.415, 7.82], [3.192, 10.084, 5.932], [8.231, 4.339, 5.28], [8.91, 9.74, 19.703], [5.116, 2.912, 7.706], [6.744, 0.899, 8.495], [8.511, 6.729, 9.628], [7.1, 5.345, 5.962], [7.702, 2.66, 7.007], [7.386, 6.855, 8.465], [2.767, 9.216, 9.894], [7.171, 6.848, 5.281], [1.978, 2.742, 9.99], [4.805, 5.909, 9.601], [0.962, 3.861, 15.308], [10.29, 5.719, 11.397], [3.713, 0.007, 9.561], [7.677, 6.606, 17.097], [4.392, 10.162, 12.392], [1.708, 10.411, 6.564], [7.702, 8.119, 7.498], [9.097, 1.572, 5.191], [6.134, 5.458, 12.249], [2.501, 6.472, 13.041], [4.488, 10.1, 8.161], [6.295, 1.896, 7.304], [0.592, 7.514, 9.584], [4.893, 7.518, 17.596], [5.653, 8.899, 5.987], [4.717, 10.113, 6.552], [10.487, 3.394, 6.494], [8.676, 3.053, 11.725], [3.724, 7.148, 12.134], [2.694, 3.783, 11.007], [4.718, 5.9, 23.809], [0.214, 6.502, 19.656], [3.65, 5.619, 17.436], [6.156, 9.403, 22.282], [2.134, 7.251, 15.235], [7.781, 3.975, 15.272], [10.393, 3.484, 16.526], [7.051, 0.551, 19.543], [2.059, 7.723, 19.405], [3.915, 6.296, 15.525], [6.456, 2.37, 20.199], [6.332, 5.929, 20.192], [2.276, 5.902, 23.758], [0.906, 2.402, 22.277], [9.968, 9.401, 23.808], [5.042, 0.652, 21.991], [7.247, 6.874, 15.532], [4.734, 2.145, 17.494], [3.446, 0.664, 13.231], [10.29, 7.652, 21.994], [9.832, 9.791, 15.267], [5.043, 7.651, 21.995], [2.091, 2.764, 15.069], [10.292, 4.152, 21.993], [2.194, 0.571, 19.476], [2.276, 2.402, 23.75], [3.611, 6.459, 19.627], [8.822, 4.15, 23.386], [6.159, 2.401, 22.287], [6.848, 4.148, 19.203], [9.968, 5.901, 23.808], [5.418, 7.581, 19.477], [3.781, 1.925, 19.391], [5.042, 4.15, 21.994], [2.318, 0.649, 21.795], [9.286, 6.354, 17.107], [0.907, 5.902, 22.282], [2.276, 9.405, 23.755], [3.57, 4.149, 23.383], [7.527, 2.404, 23.764], [7.57, 4.147, 21.802], [8.874, 4.198, 18.778], [2.998, 3.692, 19.896], [10.467, 5.062, 17.981], [7.57, 0.657, 21.802], [1.41, 2.41, 20.202], [7.569, 7.651, 21.801], [4.717, 9.401, 23.806], [3.57, 0.65, 23.38], [7.448, 7.603, 18.426], [6.156, 5.9, 22.284], [2.928, 9.094, 15.502], [3.571, 7.65, 23.384], [7.526, 9.405, 23.755], [0.199, 4.186, 13.855], [2.32, 4.153, 21.796], [6.194, 9.297, 20.228], [8.821, 7.651, 23.385], [9.97, 2.4, 23.806], [10.29, 0.651, 21.99], [2.085, 7.201, 17.432], [4.681, 4.204, 18.832], [4.717, 2.399, 23.809], [5.71, 0.282, 18.126], [4.36, 3.868, 16.399], [2.701, 0.832, 15.056], [7.527, 5.902, 23.757], [1.082, 9.33, 20.202], [8.573, 1.14, 18.28], [2.319, 7.651, 21.8], [0.907, 9.402, 22.281], [8.822, 0.651, 23.385], [6.689, 0.247, 14.638], [8.519, 4.005, 13.416], [0.595, 0.61, 18.36], [2.006, 4.592, 18.44], [8.596, 7.324, 13.877], [5.835, 4.948, 15.319], [1.45, 5.307, 15.906], [0.086, 7.848, 14.701], [4.974, 0.859, 15.695], [6.679, 5.361, 17.453], [3.594, 8.719, 12.377], [1.422, 4.817, 12.185], [9.618, 9.37, 17.185], [8.474, 2.594, 16.691], [4.228, 9.526, 17.131], [8.471, 0.982, 15.374], [0.843, 0.327, 14.742], [8.937, 7.684, 19.958], [3.406, 9.254, 19.148], [3.008, 0.85, 17.246]]}, "structure_after_r2SCAN": {"cell_angstrom": [10.5, 10.5, 29.0], "elements": "Si O O O O O O O O O Si O Si O O Si Si Si O O O O Si O O O O O Si O O Si O O O Si Si O O O O O O O O Si O Si O O Si Si Si O Si Si Si Si O O Si O O Si O O O Si O O Si O O O Hf Hf Hf O O Hf Hf O O O O Hf O O O Hf O O Hf O O O Hf O O Hf Hf Hf O Hf O O O O Hf O Hf O O O Hf Hf O O O O Hf O Hf O Hf O O O O Hf O O O O O O O Hf O O O O Hf Hf In In O O In In O O O O O In O In In O O In O O", "tags": "10111111100010110000100100100100111111000100100010111111100011001100011121121111111122221112121212122121122122222111212221212212122211211121122211111111111111111111", "positions_angstrom": [[9.898, 6.939, 10.454], [1.604, 3.578, 8.601], [9.08, 1.652, 9.482], [9.399, 0.544, 11.872], [6.951, 2.662, 17.426], [8.258, 9.706, 9.841], [6.158, 4.148, 13.16], [5.857, 5.014, 10.577], [6.11, 9.946, 12.834], [5.848, 6.997, 8.964], [1.526, 3.075, 7.068], [8.261, 9.441, 5.337], [9.64, 1.932, 10.961], [1.726, 1.472, 7.003], [9.515, 8.186, 11.551], [9.45, 9.716, 10.948], [8.939, 3.014, 5.983], [4.393, 4.19, 7.01], [9.164, 0.213, 7.46], [5.529, 4.785, 5.952], [4.81, 0.073, 10.728], [5.599, 0.946, 6.165], [9.341, 0.075, 5.842], [8.451, 9.223, 14.001], [7.541, 5.536, 7.521], [2.897, 3.779, 6.404], [7.868, 5.867, 12.444], [0.413, 10.182, 5.58], [8.28, 0.438, 8.78], [0.707, 2.334, 10.834], [4.138, 5.215, 8.243], [7.196, 8.347, 5.969], [2.883, 1.39, 9.526], [3.733, 6.558, 10.549], [0.332, 9.96, 10.149], [9.976, 10.306, 18.151], [1.309, 8.971, 9.344], [5.343, 6.593, 12.603], [1.435, 9.415, 7.82], [3.192, 10.084, 5.932], [8.231, 4.339, 5.28], [9.233, 9.602, 19.447], [5.116, 2.912, 7.706], [6.744, 0.899, 8.495], [8.541, 6.72, 9.599], [7.1, 5.345, 5.962], [7.702, 2.66, 7.007], [7.386, 6.855, 8.465], [2.783, 9.219, 9.918], [7.171, 6.848, 5.281], [2.041, 2.72, 9.956], [4.847, 5.866, 9.572], [1.21, 3.782, 15.1], [10.384, 5.729, 11.361], [3.742, -0.008, 9.551], [7.986, 6.508, 16.877], [4.629, 10.112, 12.274], [1.708, 10.411, 6.564], [7.702, 8.119, 7.498], [9.097, 1.572, 5.191], [6.296, 5.369, 12.12], [2.641, 6.47, 12.974], [4.488, 10.1, 8.161], [6.295, 1.896, 7.304], [0.635, 7.5, 9.534], [5.209, 7.416, 17.354], [5.653, 8.899, 5.987], [4.717, 10.113, 6.552], [10.487, 3.394, 6.494], [8.74, 3.079, 11.566], [3.89, 7.104, 12.089], [2.818, 3.75, 10.928], [5.058, 5.761, 23.549], [0.561, 6.352, 19.444], [3.976, 5.525, 17.235], [6.496, 9.264, 22.022], [2.354, 7.197, 15.074], [8.06, 3.948, 15.133], [10.711, 3.336, 16.336], [7.367, 0.422, 19.281], [2.405, 7.606, 19.203], [4.138, 6.189, 15.332], [6.793, 2.236, 19.945], [6.684, 5.808, 19.948], [2.616, 5.763, 23.498], [1.246, 2.263, 22.017], [10.308, 9.263, 23.549], [5.382, 0.514, 21.731], [7.529, 6.807, 15.333], [5.061, 2.051, 17.255], [3.699, 0.64, 13.08], [10.631, 7.513, 21.734], [10.095, 9.757, 15.023], [5.383, 7.512, 21.736], [2.383, 2.737, 14.846], [10.632, 4.014, 21.733], [2.528, 0.456, 19.19], [2.616, 2.263, 23.49], [3.965, 6.336, 19.389], [9.162, 4.011, 23.126], [6.499, 2.263, 22.027], [7.183, 4.033, 18.978], [10.308, 5.762, 23.549], [5.775, 7.464, 19.219], [4.125, 1.799, 19.152], [5.382, 4.012, 21.735], [2.658, 0.51, 21.535], [9.593, 6.262, 16.891], [1.247, 5.764, 22.023], [2.616, 9.266, 23.496], [3.91, 4.01, 23.123], [7.867, 2.265, 23.505], [7.91, 4.008, 21.542], [9.2, 4.094, 18.503], [3.337, 3.566, 19.649], [10.816, 4.978, 17.723], [7.91, 0.518, 21.542], [1.751, 2.277, 19.944], [7.909, 7.512, 21.541], [5.057, 9.262, 23.546], [3.91, 0.511, 23.12], [7.767, 7.508, 18.2], [6.496, 5.761, 22.025], [3.193, 9.018, 15.327], [3.911, 7.511, 23.124], [7.867, 9.266, 23.496], [0.41, 4.089, 13.677], [2.66, 4.014, 21.536], [6.518, 9.177, 19.974], [9.161, 7.512, 23.125], [10.31, 2.261, 23.546], [10.631, 0.512, 21.731], [2.371, 7.086, 17.248], [5.021, 4.079, 18.614], [5.057, 2.26, 23.549], [6.052, 0.145, 17.843], [4.649, 3.777, 16.187], [2.961, 0.801, 14.885], [7.867, 5.764, 23.498], [1.402, 9.21, 19.942], [8.893, 1.03, 18.053], [2.659, 7.512, 21.54], [1.247, 9.263, 22.021], [9.162, 0.512, 23.125], [6.985, 0.246, 14.407], [8.725, 3.999, 13.27], [0.902, 0.49, 18.11], [2.347, 4.468, 18.2], [8.829, 7.281, 13.677], [6.102, 4.882, 15.134], [1.608, 5.246, 15.72], [0.336, 7.818, 14.484], [5.261, 0.842, 15.462], [6.971, 5.281, 17.251], [3.839, 8.672, 12.318], [1.577, 4.847, 12.06], [9.912, 9.267, 16.925], [8.788, 2.527, 16.498], [4.556, 9.412, 16.885], [8.775, 0.957, 15.14], [1.132, 0.268, 14.533], [9.284, 7.554, 19.701], [3.734, 9.127, 18.905], [3.306, 0.747, 17.047]]}, "run_times": ["melt and quench of 2 cells with the learned potential PET-MAD, 64 runs (164 atoms): 2,241 to 4,167 s each on 4 vCPUs (AMD EPYC, Intel Xeon).", "r²SCAN relaxation, 127 runs (164 atoms): 98 to 1,196 s each on 16 vCPUs (AMD EPYC, Intel Xeon).", "HSE06 single point, 4 runs (164 atoms): 420 to 508 s each on 16 vCPUs (AMD EPYC)."]}